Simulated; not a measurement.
{"formula": "Y8Cu", "space_group": "P-62m", "property": "plasma frequency and Fermi velocity", "method": {"name": "r²SCAN", "program": "The DFT code and BoltzTraP2 26.3.1", "known_error": "In our tests on 28 metals, its plasma frequencies missed the measured ones by 13% in the median and were mostly too high, most of all in the magnets Fe and FeSn, at 1.7 and 2.6 times the measured."}, "notes": ["BoltzTraP2 interpolated the bands from 234 irreducible k-points. The sums over the Fermi surface are at 300 K, without spin–orbit coupling. The plasma frequency is Drude's, unscreened. All electrons are taken to have one mean free path λ, which isn't calculated. Correlations that make electrons heavier are left out.", "These are the figures of the magnetic order that is given, and can change much with that order.", "The remaining notes are on the crystal's structure and ground state.", "r²SCAN can give a metal moments that are too large, or that the real one lacks, and can choose the wrong order."], "values": {"plasma_frequency_eV": 1.58, "rms_fermi_velocity_1e5_m_per_s": 2.71, "resistivity_times_mean_free_path_1e-16_ohm_m2": 59.9, "lowest_plasma_frequency_eV": 1.2, "highest_plasma_frequency_eV": 2.14, "resistivity_times_mean_free_path_along_best_axis_1e-16_ohm_m2": 34.6, "resistivity_times_mean_free_path_along_worst_axis_1e-16_ohm_m2": 94.3}, "structure": {"cell": {"a": 9.318, "c": 3.651}, "sites": [["Y", "2c", "1/3", "2/3", 0], ["Y", "3f", 0.2451, 0, 0], ["Y", "3g", 0.6102, 0, 0.5], ["Cu", "1b", 0, 0, 0.5]], "relaxed_in": "r²SCAN", "starting_structure": "a calculated one from the Open Quantum Materials Database"}, "ground_state": {"method": "r²SCAN", "program": "dft", "energy_above_hull_meV_per_atom": 21, "magnetic_order": "antiferromagnetic"}, "notes_on_the_results": {"notes": ["The plasma frequency is 1.20 eV in the ab plane and 2.14 along c, with a root mean square of 1.58. On their own k-mesh, these sums have 0.40 states per eV and atom at the Fermi level.", "The resistivity times λ is 94.3 × 10⁻¹⁶ Ω m² in the ab plane and 34.6 along c, with a harmonic mean of 59.9."]}, "run_times": {"this_property": ["r²SCAN single point with band energies, 5 runs (9 atoms, 378 k-points, spin-polarised): from 35 s (bands at 35 k-points) to 76 s (bands at 320 k-points) on 16 vCPUs (AMD EPYC), summing to 4.6 min.", "BoltzTraP2, band interpolation and Boltzmann transport, 3 runs (9 atoms): from 6 s (16 bands, 35 irreducible k-points) to 8 s (18 bands, 234 irreducible k-points) on 4 vCPUs (AMD EPYC), summing to 20 s.", "Together these used 75 vCPU-minutes."]}}